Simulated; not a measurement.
{"formula": "TiNi9Al2", "space_group": "P4/mmm", "property": "magnetic ground state among collinear orders", "method": {"name": "r²SCAN", "program": "dft", "known_error": "On metals of V to Ni other than oxides and halides in our tests, it told rightly whether a magnet has a net moment or is an antiferromagnet in 82 of 96, made strong magnets' net moments 14% too large on average, and gave moments to 13 of 22 that have no magnetic order. Its competing phases and elements may have used any of our builds. Put on one zero, their energies agreed within 0.13 meV per atom in nine of ten, but about one magnetic run in fifty ended in another state."}, "notes": ["The moments are spins alone, and a site's is that within a sphere whose radius is about 0.4 of its atom's shortest bond.", "A label such as Ni1 counts that element's sites, in the structure's order.", "Moments that are too large can reverse the polarisation's sign, as they do in iron.", "In our tests r²SCAN made most magnetic metals' net moments too large, a few by over half. A weak moment can be several times too large, and even a large one may not be real."], "caution": "Some of these results are doubtful; see the notes after them.", "structure": {"cell": {"a": 3.547, "c": 10.573}, "sites": [["Ti", "1a", 0, 0, 0], ["Ni", "1c", 0.5, 0.5, 0], ["Ni", "2e", 0, 0.5, 0.5], ["Ni", "2h", 0.5, 0.5, 0.335], ["Ni", "4i", 0, 0.5, 0.1693], ["Al", "2g", 0, 0, 0.3358]], "relaxed_in": "r²SCAN", "starting_structure": "a calculated one from the Alexandria database"}, "values": {"magnetic_order": "ferromagnetic", "kind_of_order_is_decided_in_this_method": false, "net_moment_μB_per_formula_unit": 1.67, "magnetisation_T": 0.15, "site_moments_μB": {"Ti": -0.11, "Ni1": 0.09, "Ni2": 0.33, "Ni3": 0.32, "Ni4": 0.2}, "spin_polarisation_at_fermi_level_percent": -75, "list_of_orders": [{"order": "parallel spins", "energy_meV_per_magnetic_atom": 0}, {"order": "spins opposed in none of the Ni3–Ni3 pairs at 3.49 Å and all of the Ni4–Ni4 pairs at 3.58 Å", "energy_meV_per_magnetic_atom": 1.8}, {"order": "spins opposed in all of the Ni3–Ni3 pairs at 3.49 Å and none of the Ni4–Ni4 pairs at 3.58 Å (0.2 μB on only 7/9 of the Ni)", "energy_meV_per_magnetic_atom": 7.9}]}, "ground_state": {"method": "r²SCAN", "program": "dft", "energy_above_hull_meV_per_atom": 0}, "notes_on_the_results": {"notes": ["By their coarse meshes of k-points, the list's energies can be several meV off.", "The polarisation is averaged over about 0.1 eV, and is negative since it favours the minority spin.", "The magnetic order is undecided, since the lowest states are too close to rank with confidence. One of them has opposed spins and no net moment, and the values are for another. DFT often gives a metal weak moments that the real one lacks, so this one's may not be real.", "This is the lowest state found from 20 collinear starts. The list's distances and energies, per magnetic atom, are from rougher runs with fewer k-points, on the structure relaxed from parallel spins. With the full k-points, and relaxed only where that promised a gain, the best other state lies 1.9 meV per magnetic atom higher. The list leaves out further states, from +11.1 up. The atoms that count as magnetic here are 8/9 of the Ni."]}}